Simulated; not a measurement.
{"formula": "Y5Rh4Pt", "space_group": "P4/mmm", "property": "Bader charges", "method": {"name": "r²SCAN, with Bader's analysis of the density", "program": "our DFT code", "known_error": "In our tests on over 100 crystals, our DFT code's and VASP's mean charges of an element differed by 0.01 e in the median, and by about 0.3 e at most, in perchlorates, where our DFT code's match a calculation with all the electrons."}, "notes": ["Sites are numbered by element in the order of the structure's list, and are given only where an element's atoms differ by 0.05 e or more.", "A Bader charge is not an oxidation state: in a salt it's usually smaller, and in an alloy it also counts how the atoms share the space.", "Our own script averages the atoms' charges, and gives any maximum of the density on a bond between two like atoms of a non-metal or metalloid to those atoms.", "Electrons between the atoms, as in an electride, count as an atom's unless the density has a maximum there.", "The values leave out spin–orbit coupling."], "structure": {"cell": {"a": 3.421, "c": 17.235}, "sites": [["Y", "1a", 0, 0, 0], ["Y", "2g", 0, 0, 0.199], ["Y", "2g", 0, 0, 0.3979], ["Rh", "2h", 0.5, 0.5, 0.0997], ["Rh", "2h", 0.5, 0.5, 0.299], ["Pt", "1d", 0.5, 0.5, 0.5]], "relaxed_in": "r²SCAN", "starting_structure": "a calculated one from the Alexandria database"}, "values": {"mean_charges_e": {"Y": 1.64, "Rh": -1.62, "Pt": -1.72}, "charges_of_unlike_sites_e": {"Y1": 1.62, "Y2": 1.62, "Y3": 1.68}, "mean_basin_volumes_Å3": {"Y": 14.5, "Rh": 25.6, "Pt": 27.1}}, "ground_state": {"method": "r²SCAN", "program": "our DFT code", "energy_above_hull_meV_per_atom": 17, "magnetic_order": "none"}, "run_times": {"this_property": ["Our DFT code, r²SCAN single point with Bader charges (10 atoms, 400 k-points): 26 s on 4 vCPUs (AMD EPYC)."]}}